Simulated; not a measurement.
{"formula": "Rb2PdTe2", "space_group": "Immm", "property": "electronic permittivity and Born charges", "method": {"name": "HSE06 perturbation theory, with the ions held, on the structure from r²SCAN+rVV10", "program": "dft", "known_error": "In our tests of HSE06 on 19 crystals without moments, the electronic permittivity was typically 2% from the measured one, and at worst 35% too low."}, "notes": ["The indices and the reflectance, at normal incidence, hold well below the gap and above the vibrations, and the polarisability is by Clausius and Mossotti's relation. A single permittivity is a mean over directions, and the single index and the reflectance follow from the mean electronic permittivity. The principal indices are listed lowest first, and the birefringence is their spread.", "Tensors have x along a and y in the plane of a and b, and a Born tensor is that of the atom at its site's listed position, with a row for each direction of the field.", "The structure's stability wasn't tested in HSE06.", "The values leave out spin–orbit coupling.", "The remaining notes are on the crystal's structure and ground state.", "Without spin–orbit coupling, a narrow gap in r²SCAN+rVV10 of a compound of Sb, Te, Hg or Tl can be too wide as well as too narrow.", "With spin–orbit coupling a gap in r²SCAN+rVV10 is usually too narrow, so it needn't be nearer the real one than the gap without."], "caution": "Some of these results are doubtful; see the notes after them.", "structure": {"cell": {"a": 4.028, "b": 8.082, "c": 10.614}, "sites": [["Rb", "4i", 0, 0, 0.3013], ["Pd", "2b", 0, 0.5, 0.5], ["Te", "4g", 0, 0.2155, 0]], "relaxed_in": "r²SCAN+rVV10", "starting_structure": "a calculated one from the Materials Project"}, "values": {"electronic_permittivity": 6.42, "refractive_index": 2.53, "principal_refractive_indices": [1.935, 2.366, 3.15], "birefringence": 1.214, "reflectance_below_the_gap": 0.188, "electronic_polarisability_Å3_per_formula_unit": 26.6, "electronic_permittivity_tensor": [[9.92, 0, 0], [0, 5.6, 0], [0, 0, 3.75]], "born_charges_e": [{"site": "Rb", "mean": 1.23, "tensor": [[1.04, 0, 0], [0, 1.26, 0], [0, 0, 1.38]]}, {"site": "Pd", "mean": 0.38, "tensor": [[2.14, 0, 0], [0, -0.25, 0], [0, 0, -0.74]]}, {"site": "Te", "mean": -1.42, "tensor": [[-2.11, 0, 0], [0, -1.14, 0], [0, 0, -1.02]]}]}, "ground_state": {"method": "r²SCAN+rVV10", "program": "dft", "energy_above_hull_meV_per_atom": 0, "magnetic_order": "none"}, "notes_on_the_results": {"notes": ["Where the gap without exact exchange is narrow or closed, as it is here, HSE06's electronic permittivity can be far off."]}, "run_times": {"this_property": ["HSE06 single point (5 atoms, 48 k-points): 12 s on 16 vCPUs (AMD EPYC).", "HSE06 DFPT permittivity and Born charges with their ground state (5 atoms, 48 k-points, 320-point k-mesh for the field's response in a reduced basis, 1,080-point k-mesh for the sum of the electric susceptibility, 12-point k-mesh for the exact exchange in that response): 16 min on 32 vCPUs (AMD EPYC).", "Together these used 8.5 vCPU-hours."]}}